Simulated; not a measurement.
{"formula": "Cs2Na2ThO4", "space_group": "C2/m", "property": "band gap under pressure", "method": {"name": "r²SCAN, from cells of slightly less and more volume with the shape and atoms relaxed, at 0 K", "program": "dft", "known_error": "In our tests of r²SCAN on nine mostly stiff crystals without moments, the gap's dE/d ln V was on average 1.0 eV from the measured one and its dE/dP 7 meV per GPa, though a soft crystal's error per GPa can be many times that."}, "notes": ["The slopes leave out spin–orbit coupling, which can change them.", "The remaining notes are on the crystal's structure and ground state.", "The gap in r²SCAN is typically 20 to 30% too narrow, by our tests.", "With spin–orbit coupling a gap in r²SCAN is usually too narrow, so it needn't be nearer the real one than the gap without."], "structure": {"cell": {"a": 13.729, "b": 3.803, "c": 9.569, "beta": 131.4}, "sites": [["Cs", "4i", 0.1627, 0, 0.7604], ["Na", "4i", 0.3474, 0, 0.6216], ["Th", "2a", 0, 0, 0], ["O", "4i", 0.199, 0, 0.2953], ["O", "4i", 0.4409, 0, 0.0847]], "relaxed_in": "r²SCAN", "starting_structure": "a calculated one from the Alexandria database"}, "values": {"gap_slope_with_pressure_meV_per_GPa": 125, "gap_slope_with_log_volume_eV": -4.79, "least_direct_gap_slope_with_log_volume_eV": -5.08, "hydrostatic_bulk_modulus_GPa": 38.2}, "ground_state": {"method": "r²SCAN", "program": "dft", "energy_above_hull_meV_per_atom": 0, "band_gap_eV": 2.78, "band_gap_with_spin_orbit_eV": 2.64, "magnetic_order": "none"}, "notes_on_the_results": {"notes": ["With 2% less and more volume (steps of 0.02 in ln V), and the shape and atoms relaxed, the pressure changes by +0.82 and −0.71 GPa, which is a bulk modulus of 38.2 GPa. Each 1% of volume changes a by 0.61%, b by 0.18% and c by 0.27%, and the angles too.", "The r²SCAN gap changes by +100 meV when squeezed and by −92 meV when stretched, so dE/d ln V is −4.79 eV and dE/dP is 125.2 meV per GPa.", "The least direct gap changes by +105 meV when squeezed and by −98 meV when stretched, so its dE/d ln V is −5.08 eV and its dE/dP is 132.9 meV per GPa."]}, "run_times": {"this_property": ["r²SCAN relaxation in a fixed cell, 7 runs (9 atoms, 240 k-points): from 8 s (1 step) to 17 s (5 steps) on 16 vCPUs, summing to 89 s.", "r²SCAN single point with band energies, 3 runs (9 atoms, 48 k-points, bands at 64 k-points): 18 s each on 4 vCPUs (Intel Xeon), summing to 54 s.", "Together these used 27 vCPU-minutes."]}}